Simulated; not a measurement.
{"formula": "Na2Pu2O7", "space_group": "C2/m", "property": "magnetic ground state among collinear orders", "method": {"name": "r²SCAN", "program": "dft", "known_error": "On compounds of Ce, Yb and the actinides in our tests, it told rightly whether a magnet has a net moment or is an antiferromagnet in 29 of 41, and gave moments to 30 of 43 that have no magnetic order."}, "notes": ["The moments are spins alone, and a site's is that within a sphere whose radius is about 0.4 of its atom's shortest bond.", "A label such as Pu1 counts that element's sites, in the structure's order.", "The values with spin–orbit coupling rest on a further run, with no atom moved and the spins started along c. All the others leave it out. A small change in an actinide's spin doesn't show that the coupling matters little.", "A partly filled 5f shell has several states in r²SCAN, and a calculation can end in one that is up to 0.1 eV per atom above the lowest, with another gap and another ranking of the magnetic orders.", "The moments on plutonium are the spins alone, without the orbital moment, which opposes the spin and is usually as large or larger. The real moments on plutonium, and their order, may be quite different, or they may vanish.", "r²SCAN puts the filled 5f levels of plutonium too high and the empty ones too low, so the real gap may be much wider than r²SCAN's, as it was by 1.5 to 2 eV in our tests of three dioxides.", "The ground state's two gaps alone don't show whether spin–orbit coupling has inverted the bands.", "With spin–orbit coupling a gap in r²SCAN is usually too narrow, unless the bands are inverted, so it needn't be nearer the real one than the gap without."], "caution": "Some of these results are doubtful; see the notes after them.", "structure": {"cell": {"a": 12.545, "b": 8, "c": 6.672, "beta": 110.92}, "sites": [["Na", "2a", 0, 0, 0], ["Na", "2b", 0, 0.5, 0], ["Na", "4h", 0, 0.2481, 0.5], ["Pu", "4e", 0.25, 0.25, 0], ["Pu", "4i", 0.2575, 0, 0.5448], ["O", "4i", 0.1021, 0, 0.4402], ["O", "4i", 0.2847, 0, 0.9242], ["O", "4i", 0.414, 0, 0.6346], ["O", "8j", 0.0956, 0.2133, 0.8988], ["O", "8j", 0.2409, 0.2861, 0.6926]], "relaxed_in": "r²SCAN", "starting_structure": "a guess, made by putting other elements into another crystal's structure, and relaxing or resizing it with learned potentials"}, "values": {"magnetic_order": "ferromagnetic", "kind_of_order_is_decided_in_this_method": false, "net_moment_μB_per_formula_unit": 4.0, "magnetisation_T": 0.3, "site_moments_μB": {"Pu1": 1.18, "Pu2": 2.36, "O1": -0.13, "O2": -0.09, "O3": -0.13, "O4": -0.06, "O5": -0.09}, "with_spin_orbit": {"sizes_of_spin_moments_μB": {"Pu": {"from": 1.1, "to": 2.19}}, "net_spin_moment_μB_per_formula_unit": 3.78}, "without_it_on_the_same_k_points": {"sizes_of_spin_moments_μB": {"Pu": {"from": 1.18, "to": 2.36}}, "net_spin_moment_μB_per_formula_unit": 4.0}, "list_of_orders": [{"order": "spins opposed in none of the Pu1–Pu2 pairs at 3.67 Å, none of the Pu1–Pu1 pairs at 4.00 Å, none of the Pu2–Pu2 pairs at 4.04 Å, none of the Pu1–Pu2 pairs at 4.12 Å and all at 6.16 Å", "energy_meV_per_magnetic_atom": -0.5}, {"order": "parallel spins", "energy_meV_per_magnetic_atom": 0}, {"order": "spins opposed in none of the Pu1–Pu2 pairs at 3.67 Å, none of the Pu1–Pu1 pairs at 4.00 Å, all of the Pu2–Pu2 pairs at 4.04 Å, all of the Pu1–Pu2 pairs at 4.12 Å and none at 6.16 Å", "energy_meV_per_magnetic_atom": 0.3}]}, "ground_state": {"method": "r²SCAN", "program": "dft", "energy_above_hull_meV_per_atom": 0}, "notes_on_the_results": {"notes": ["By their coarse meshes of k-points, the list's energies can be several meV off.", "The magnetic order is undecided, since the lowest states are too close to rank with confidence. One of them has opposed spins and no net moment, and the values are for another. The pairs that O bridges at over 140° are Pu–O–Pu at 4.12 Å (141°).", "No state is clearly lower than this one, of those found from 16 collinear starts. The list's distances and energies, per Pu, are from rougher runs with fewer k-points, on the structure relaxed from parallel spins. With the full k-points, and relaxed only where that promised a gain, the best other state lies 0.5 meV per Pu lower. That is so slight that parallel spins are shown by convention. In the rougher runs, an opposed order at +0.3 meV per Pu has a gap in r²SCAN that is 0.25 eV wider than parallel spins'. The list leaves out further states, from +0.6 up."]}}